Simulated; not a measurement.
{"property": "capture of carriers at a defect's level", "host": "α-Al₂O₃", "formula": "Al2O3", "space_group": "R-3c", "defect": "Zr on a site of Al next to Zr on a site of Al", "symbol": "Zr_Al–Zr_Al", "level": "(+1/0)", "series": ["Capture at the levels of Zr_Al–Zr_Al in α-Al₂O₃", "Capture at the (+1/0) level of Zr_Al in α-Al₂O₃, alone and with a neighbouring defect"], "method": "Every value is calculated by DFT, and not measured, in our plane-wave PAW DFT code. Each is under its method's name: the screened hybrid HSE06; DD-r²SCAN, which is r²SCAN with a share of 1/ε∞ = 0.322 of unscreened exact exchange; the middle-range hybrid HISS; or plain r²SCAN, whose gap is too narrow. The cell has 190 sites, on r²SCAN's lattice, with one mean-value k-point and smooth cutoffs centred on 510 eV (HSE06 and HISS) and 540 eV (DD-r²SCAN and r²SCAN). Each charge's start came from a search of many sites, shapes and spins in r²SCAN and HSE06, on an earlier build. HSE06 relaxed those starts. To find two states that a downhill path joins, one charge's structure is then given the other charge and relaxed. Each method relaxed both states at those spins, and followed each along the line through the minima, with closed shells kept unpolarised. Lower electronic states were searched for at both minima's structures, and not at the other points. The points take a looser SCF tolerance than the default, which moved a test's energy by under 0.2 meV. Where the carrier leaves its orbital on the defect, the difference of the two curves is extended as a straight line. Levels have Kumagai and Oba's correction (Phys. Rev. B 89, 195205), and count from that method's own band edges. The ions beyond the cell are added, as a second vibration that a point charge displaces, to the relaxation energies, Huang–Rhys factors, light, barriers and cross-sections. Cross-sections follow Alkauskas, Yan and Van de Walle (Phys. Rev. B 90, 075202), on each method's anharmonic curves. All take HSE06's electron–phonon coupling with the bands within 26 meV of the edge, uncorrected for the cell's charge, and a point charge's Sommerfeld factor at HSE06's harmonic mean mass. That analysis is by our own code. There is no spin–orbit coupling, dispersion term, vibrational entropy or narrowing of the gap by vibrations.", "lab_check": {"result": "This kind missed most of the marks that were set before it was compared with measurements. Only its levels passed. The figures are HSE06's, mostly for Si, Ge and GaN, and no gate oxide or silicon nitride was checked.", "levels": "Passed in HSE06 and DD-r²SCAN, and missed in the other two. 55 of 57 were found, and missed by 0.13 eV on average (10% of the gap), and by up to 0.67. DD-r²SCAN's missed by 0.13, HISS's by 0.18 and r²SCAN's by 0.28. Differences within a host missed by 0.14 eV, which is 90% of their mean size, though those over 0.2 eV had the right sign in 93% of pairs. The only three in oxides (Ga₂O₃ and ZnO) were all about 0.4 eV too shallow (34 to 71% of their depth). HSE06's gaps of GaN and AlN are 8% too narrow, and the other hybrids' 5 to 16% too wide. Oxides' gaps may be further off.", "relaxation_energies": "Missed. 20 were too large by 0.17 eV on average (53% of the measured mean), as an offset and not a factor, and the other hybrids' were larger still. In GaN about 0.07 eV of that comes from how the measured ones are defined. Changes within a host were good to 28%, and those over 0.1 eV had the right sign in 96% of pairs. Ten phonon energies were 37% too low, largely as they leave out the ions beyond the cell.", "light": "Missed. All 16 energies were too low, by 0.45 eV on average (17%; DD-r²SCAN's missed by 12% and HISS's by 11%) and by up to 1.3 in ZnO, though changes over 0.2 eV within a host all had the right sign. Ten widths in GaN were within 11% on average, but their order was unreliable.", "cross_sections": "Missed badly. 30 of 44 got a value. The 16 that release under three times their relaxation energy were off by a median factor of 10, and by up to 10⁵. The other 14 were off by a median factor of about 6,000, and by up to 10¹⁰ or more, nearly all too low, as were all 7 at attractive centres.", "barriers": "Missed. The cross-sections' own had a value for only 11, which missed by 0.02 eV on average, or as much as their size. Of the 16 classical barriers on the curves, 8 were under 0.1 eV, and the rest were 0.12 to 2.3 eV. So a high barrier or a small cross-section here doesn't show that the real capture is slow."}, "known_error": "A random sample, of 69 levels of 25 defects, was repeated in HSE06 in a cell about twice as large, at one k-point. In gaps over 2 eV the levels moved by 0.3% of the gap on average, the relaxation energies by 1.5% of their mean and the barriers by 5% of theirs. In narrower gaps those were 1.3%, 7% and 27%, the last mostly in a few cases. Cross-sections typically moved under twofold, but at worst by over 10⁵ (in Ge). By the later, fuller set of those repeats, about one in nine distances between the minima, and one in seven Huang–Rhys factors, moved by 10% or more. Searching 26 crossings in all coordinates changed their barriers by about 20% of their mean, and lowered 5 by over 0.1 eV. In a small cell, VASP's HSE06 repeated 172 sums of the two relaxation energies to 0.3% of their mean in the wider gaps, and to 0.5% in the narrower. In one more it ended in another electronic state, and was 55% higher. A barrier that rests on an extended curve is rough. Searching 61 defects again, with three times the random moves, found a lower state at 7 of their 183 stable charges (4%).", "definitions": "Q is the mass-weighted distance along the straight line from the higher charge's minimum (x = 0) to the lower's (x = 1). A charge's relaxation energy is its energy at the other's structure above its own minimum. Its phonon energy is from the cell's curvature along Q about that minimum, and its Huang–Rhys factor counts the phonons in its relaxation. A barrier on the curves is the least classical energy at which the two states meet, with the carrier at its band's edge. Tunnelling or a crossing off the line can make a real activation energy far lower, and a repulsive centre's field adds to it. Marcus's is (released − λ)²/4λ, for the mean relaxation energy λ, where the two are within twofold. A capture is inverted if it releases more than the final charge's relaxation energy. Light's energies are vertical ones, between the level and that band's edge. They're given where they lie in the gap and both charges keep the carrier on the defect, and don't show that it glows. A width is at half height, for a Gaussian. It takes one vibration along the line for all those in the cell, and so is narrower than they would give wherever soft and stiff ones both take part. A cross-section is for direct capture by many phonons alone, into one final structure, and is the coefficient over √(3kT/m), with the density-of-states mass. It leaves out capture through excited or hydrogen-like states, other vibrations, Auger capture and light, so a real one can be far larger. The carrier is taken to be in its band, though many oxides trap holes by themselves. A host's atom between the sites, with an empty site beside it, has sometimes just swung aside by about 1 Å, with its bonds whole. A small v is a vacancy.", "notes_with_values_in_HSE06_unless_they_name_another_method": ["Some of these results are doubtful; see the notes after them."], "band_gap_eV": {"HSE06": 8.11, "DD-r²SCAN": 10.15, "HISS": 9.45, "r²SCAN": 7.15}, "level_above_valence_band_eV": {"HSE06": 5.56, "DD-r²SCAN": 6.69, "HISS": 6.25, "r²SCAN": 4.79}, "distance_between_the_minima_u½Å": {"HSE06": 1.32, "DD-r²SCAN": 1.3, "HISS": 1.32, "r²SCAN": 1.31}, "longest_move_of_an_atom_Å": {"HSE06": 0.08, "DD-r²SCAN": 0.08, "HISS": 0.08, "r²SCAN": 0.08}, "part_of_each_relaxation_energy_from_ions_beyond_the_cell_eV": 0.39, "states": [{"charge": 1, "net_spin_μB": 1, "structure_in_HSE06": "One Zr lies on a 6-fold site of Al, with 6 O at 2.02 to 2.16 Å. One Zr lies on a 6-fold site of Al, with 6 O at 2.02 to 2.16 Å. Those two atoms are 2.76 Å apart.", "relaxation_energy_eV": {"HSE06": 1.07, "DD-r²SCAN": 1.1, "HISS": 1.11, "r²SCAN": 1.04}, "phonon_energy_meV": {"HSE06": 56, "DD-r²SCAN": 58, "HISS": 58, "r²SCAN": 55}, "Huang_Rhys_factor": {"HSE06": 16.0, "DD-r²SCAN": 16.0, "HISS": 16.0, "r²SCAN": 15.0}}, {"charge": 0, "net_spin_μB": 0, "structure_in_HSE06": "One Zr lies on a 6-fold site of Al, with 6 O at 2.07 to 2.16 Å and 1 Zr at 2.59 Å. One Zr lies on a 6-fold site of Al, with 6 O at 2.07 to 2.16 Å and 1 Zr at 2.59 Å. Those two atoms are 2.59 Å apart.", "relaxation_energy_eV": {"HSE06": 1.11, "DD-r²SCAN": 1.15, "HISS": 1.16, "r²SCAN": 1.08}, "phonon_energy_meV": {"HSE06": 61, "DD-r²SCAN": 63, "HISS": 63, "r²SCAN": 59}, "Huang_Rhys_factor": {"HSE06": 15.0, "DD-r²SCAN": 16.0, "HISS": 16.0, "r²SCAN": 15.0}}], "electron_capture": {"reaction": "Zr_Al–Zr_Al(+1) + e⁻ → Zr_Al–Zr_Al(0)", "centre": "attractive", "energy_released_eV": {"HSE06": 2.56, "DD-r²SCAN": 3.46, "HISS": 3.2, "r²SCAN": 2.36}, "Marcus's_barrier_eV": {"HSE06": 0.49, "DD-r²SCAN": 1.21, "HISS": 0.94, "r²SCAN": 0.4}, "emitted_light_eV": {"HSE06": 1.45, "DD-r²SCAN": 2.31, "HISS": 2.04, "r²SCAN": 1.29}, "its_width_at_0_K_eV": {"HSE06": 0.68, "DD-r²SCAN": 0.7, "HISS": 0.7, "r²SCAN": 0.67}, "absorbed_light_that_frees_the_carrier_eV": {"HSE06": 3.62, "DD-r²SCAN": 4.56, "HISS": 4.31, "r²SCAN": 3.4}, "doubts_on_the_cross_section": "An attractive centre often captures much faster through its hydrogen-like states.", "direct_multiphonon_cross_section_at_300_K_cm²": {"HSE06": 1.9e-17, "DD-r²SCAN": 1.3e-21, "HISS": 4.2e-20, "r²SCAN": 7.3e-17}, "its_range_among_the_hybrids_in_decades": 4.2, "in_HSE06": {"coupling_eV_per_u½Å": 0.049, "coupling_taken_at": "Zr_Al–Zr_Al(0)", "Sommerfeld_factor_at_300_K": 10.0, "coefficient_at_300_K_cm³_per_s": 3.6e-10, "cross_section_cm²": {"150 K": 2e-17, "450 K": 3.3e-17}, "its_activation_energy_near_300_K_eV": 0.02}}, "hole_capture": {"reaction": "Zr_Al–Zr_Al(0) + h⁺ → Zr_Al–Zr_Al(+1)", "centre": "neutral", "energy_released_eV": {"HSE06": 5.56, "DD-r²SCAN": 6.69, "HISS": 6.25, "r²SCAN": 4.79}, "barrier_on_the_curves_eV": {"HSE06": "over 2.5", "DD-r²SCAN": "over 2.5", "HISS": "over 2.5", "r²SCAN": "over 2.5"}, "Marcus's_barrier_eV": {"HSE06": "over 2.5", "DD-r²SCAN": "over 2.5", "HISS": "over 2.5", "r²SCAN": "over 2.5"}, "emitted_light_eV": {"HSE06": 4.49, "DD-r²SCAN": 5.58, "HISS": 5.13, "r²SCAN": 3.75}, "its_width_at_0_K_eV": {"HSE06": 0.66, "DD-r²SCAN": 0.68, "HISS": 0.68, "r²SCAN": 0.66}, "absorbed_light_that_frees_the_carrier_eV": {"HSE06": 6.67, "DD-r²SCAN": 7.84, "HISS": 7.4, "r²SCAN": 5.87}, "doubts_on_the_cross_section": "In HSE06 the capture releases over three times its relaxation energy, where one vibration gives far too little, and other routes usually take over.", "direct_multiphonon_cross_section_at_300_K_cm²": {"HSE06": "under 1e-24", "DD-r²SCAN": "under 1e-24", "HISS": "under 1e-24", "r²SCAN": "under 1e-24"}, "in_HSE06": {"coupling_eV_per_u½Å": 0.001, "coupling_taken_at": "Zr_Al–Zr_Al(+1)", "Sommerfeld_factor_at_300_K": 1.0}}, "agreement_between_methods": {"the_level_lies": {"in the gap's upper half": "HSE06, DD-r²SCAN, HISS and r²SCAN"}, "the_lower_barrier_on_the_curves_is": {"the electron's": "HSE06, DD-r²SCAN, HISS and r²SCAN"}, "the_electron's_capture_is": {"inverted": "HSE06, DD-r²SCAN, HISS and r²SCAN"}, "the_hole's_capture_is": {"inverted": "HSE06, DD-r²SCAN, HISS and r²SCAN"}, "range_of_λ_among_the_hybrids_as_percent_of_its_mean": 4}, "atoms_in_HSE06": {"orbital_that_takes_the_carrier": "By Löwdin's projections at x = 0.5 and one k-point, which can make like atoms differ, it has 42% on Zr2 (mostly d) and 42% on Zr1 (mostly d), and 0% on the half of the atoms that is furthest from the defect.", "bonds_and_near_distances_that_change_most_Å_from_+1_to_0": ["Zr1–Zr2 2.76 → 2.59", "O5–Zr2 2.016 → 2.071", "O3–Zr1 2.015 → 2.071", "O6–Zr2 2.016 → 2.071", "O4–Zr2 2.016 → 2.071", "O1–Zr1 2.015 → 2.071", "O2–Zr1 2.015 → 2.071"], "columns": "atom | place at x = 0, in Å from the defect's middle | move to x = 1, in Å | moments at x = 0 and 1, in μB | Bader charges likewise", "nearest_atoms": ["Zr1 | 0.00 0.00 1.38 | 0.00 0.00 -0.08 | 0.35 0.00 | 2.44 2.15", "Zr2 | 0.00 0.00 -1.38 | 0.00 0.00 0.08 | 0.35 0.00 | 2.44 2.15", "O1 | 1.83 -0.12 2.21 | 0.02 -0.01 0.00 | 0.01 0.00 | -1.61 -1.65", "O2 | -1.02 -1.53 2.21 | -0.02 -0.01 0.00 | 0.01 0.00 | -1.61 -1.65", "O3 | -0.81 1.65 2.21 | 0.00 0.03 0.00 | 0.01 0.00 | -1.61 -1.65", "O4 | -0.82 -1.65 -2.20 | 0.00 -0.03 0.00 | 0.01 0.00 | -1.61 -1.65", "O5 | -1.02 1.53 -2.20 | -0.02 0.01 0.00 | 0.01 0.00 | -1.61 -1.65", "O6 | 1.83 0.12 -2.20 | 0.02 0.01 0.00 | 0.01 0.00 | -1.61 -1.65", "O7 | 0.83 1.44 0.00 | 0.03 0.05 0.00 | 0.04 0.00 | -1.58 -1.59", "O8 | 0.83 -1.44 0.00 | 0.03 -0.05 0.00 | 0.04 0.00 | -1.58 -1.59", "O9 | -1.67 0.00 0.00 | -0.06 0.00 0.00 | 0.04 0.00 | -1.58 -1.59"]}, "curves_in_HSE06": {"columns": "x | Q in u½Å | the cell's energy in eV above its own minimum, of Zr_Al–Zr_Al(+1) | of Zr_Al–Zr_Al(0). Brackets mark a point that the curve leaves out, as one charge's electrons are changing their state there or before it, and a dash one that wasn't obtained.", "points": ["-2.09 | -2.75 | 2.585 | (5.432)", "-1.51 | -1.99 | 1.390 | (3.981)", "-0.97 | -1.29 | 0.592 | 2.611", "-0.46 | -0.61 | 0.136 | 1.488", "0.00 | 0.00 | 0.000 | 0.717", "0.25 | 0.33 | 0.041 | 0.410", "0.50 | 0.66 | 0.165 | 0.185", "0.75 | 0.99 | 0.375 | 0.047", "1.00 | 1.32 | 0.673 | 0.000", "1.43 | 1.89 | 1.404 | 0.148", "1.87 | 2.47 | 2.425 | 0.611", "2.31 | 3.04 | 3.738 | 1.411", "2.75 | 3.63 | 5.408 | 2.612"]}, "host_crystal": {"primitive_cell_Å": ["-4.7596 0.0000 0.0000", "2.3798 -4.1219 0.0000", "-2.3798 1.3740 4.3321"], "supercell_matrix": [[-2, -3, -1], [0, 2, -1], [3, 0, -1]], "nearest_image_Å": 12.7, "means_over_directions_in_r²SCAN": {"optical_permittivity": 3.1, "static_permittivity": 10.1, "mean_longitudinal_optical_phonon_meV": 108}, "masses_of_one_band_and_valley_in_HSE06": {"electron": {"density_of_states": 0.38, "harmonic_mean": 0.38}, "hole": {"density_of_states": 2.1, "harmonic_mean": 0.9}}}, "notes_on_the_results": {"notes_with_values_in_HSE06_unless_they_name_another_method": ["In the search for starts Zr_Al–Zr_Al(0) had another spin within 0.1 eV, so its spin is undecided.", "At the other charge's structure Zr_Al–Zr_Al(0) has a lower electronic state than the one whose values are given: by 0.05 eV in DD-r²SCAN (net spin 0 μB)."]}, "run_times": ["HSE06 relaxation and search for lower electronic states in our DFT code, 3 runs (190 atoms): 22 to 46 s each on one H100.", "HSE06 in our DFT code: both charges' relaxations, the points of both curves, and the searches for lower electronic states (190 atoms): 281 s on one H100.", "HSE06 relaxation of the perfect supercell, and band edges in the primitive cell, in our DFT code (190 atoms): 22 s on one H200.", "HSE06 electron–phonon couplings with the band edges in our DFT code (190 atoms): 105 s on one H100.", "DD-r²SCAN in our DFT code: both charges' relaxations, the points of both curves, and the searches for lower electronic states (190 atoms): 378 s on one H100.", "DD-r²SCAN relaxation of the perfect supercell, and band edges in the primitive cell, in our DFT code (190 atoms): 14 s on one H200.", "HISS in our DFT code: both charges' relaxations, the points of both curves, and the searches for lower electronic states (190 atoms): 309 s on one H100.", "HISS relaxation of the perfect supercell, and band edges in the primitive cell, in our DFT code (190 atoms): 28 s on one H200.", "r²SCAN in our DFT code: both charges' relaxations, the points of both curves, and the searches for lower electronic states (190 atoms): 949 s on 32 vCPUs (AMD EPYC 9755).", "r²SCAN relaxation of the perfect supercell, and band edges in the primitive cell, in our DFT code (190 atoms): 12 s on 32 vCPUs (AMD EPYC)."]}